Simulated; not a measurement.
{"formula": "MoO3", "space_group": "Cmcm", "property": "refractive index and optical absorption", "method": {"name": "r²SCAN+rVV10 by independent particles, moved to HSE06's gap, without excitons, local fields, phonons or spin–orbit coupling", "program": "dft", "known_error": "In our tests on 54 crystals with direct gaps over 1.2 eV, it missed the refractive index measured below the gap by 3% on average, while Abbe numbers were about a quarter too high, and absorption near the edge was often only half the measured."}, "notes": ["Local fields would lower the index and the absorption most for light polarised perpendicular to its layers. In our tests on four layered semiconductors, that index less the one within the layers was 0.2 to 0.6 too high, so a large birefringence may be half the real one, and a small one many times too small or of the wrong sign.", "The onsets share the error of HSE06's gap. In our tests on 150 semiconductors to which it gave 1 to 4 eV, HSE06 missed the measured gap by 0.3 eV on average, and was up to about 1 eV too narrow in ionic ones."], "caution": "Some of these results are doubtful; see the notes after them.", "structure": {"cell": {"a": 3.744, "b": 14.083, "c": 3.725}, "sites": [["Mo", "4c", 0, 0.1058, 0.25], ["O", "4c", 0, 0.2239, 0.25], ["O", "4c", 0, 0.5847, 0.25], ["O", "4c", 0, 0.931, 0.25]], "relaxed_in": "r²SCAN+rVV10", "starting_structure": "a calculated one from the Materials Project"}, "values": {"refractive_index_at_long_wavelengths": 2.62, "electronic_permittivity": 6.92, "refractive_index_at_589_nm": 3.3, "refractive_index_at_589_nm_by_polarisation": {"along a": 4.08, "along b": 2.43, "along c": 3.39}, "birefringence_at_long_wavelengths": 0.564, "birefringence_at_589_nm": 1.65, "abbe_number": null, "onset_of_direct_absorption_at_1_per_μm_eV": 2.06, "onset_above_band_gap_eV": 0.96, "onset_of_direct_absorption_at_10_per_μm_eV": 2.22, "direct_absorption_at_589_nm_per_μm": 3.0, "efficiency_of_an_ideal_solar_cell_0.5_μm_thick_by_direct_absorption_percent": 9.7}, "measured": ["Measured on MoO3 (Pnma): electronic permittivity 5.7.", "Measured on MoO3 (Pnma): electronic permittivity 5.31.", "Measured on MoO3 (Pnma): refractive index 2.3."], "ground_state": {"method": "r²SCAN+rVV10", "program": "dft", "energy_above_hull_meV_per_atom": 47, "magnetic_order": "none"}, "notes_on_the_results": {"notes": ["Every transition is moved up by 0.70 eV, which makes the least direct gap 1.92 eV, as in HSE06. The band gap in HSE06 is 1.10 eV, and without phonons nothing is absorbed between the two.", "The transition across r²SCAN+rVV10's least direct gap, at Γ, is forbidden or nearly so: its Kane energy 2|p|²/m is under 0.01 eV. The first transition at that point whose mean Kane energy is 1 eV or more lies 0.14 eV higher.", "Some polarisation reaches 1 per μm at 2.04 eV, and at 4.11 eV all of them do, a spread of 2.08 eV. By axis, it is first reached at 2.04 eV along a, 4.11 eV along b and 2.12 eV along c.", "Up to 9 eV, the mean ε₂, smoothed, has peaks of 4.6 at 2.4 eV, 10 at 5.6 eV and 7.7 at 9.0 eV.", "Light of 589 nm lies above the direct gap, so the index there is the real part of a complex one, which we haven't tested and which can change fast with the wavelength. The mean index doesn't rise from 656 nm to 486, where it is 2.97 and 2.83, so it has no Abbe number.", "The mean indices, the absorption, its onsets and the efficiency are from n and k averaged over the three principal polarisations, whose permittivities are the eigenvalues of the complex tensor. The electronic permittivity is the mean of those eigenvalues in the static limit, and so needn't be the mean index squared. At 589 nm the three polarisations have indices of 2.43, 3.39 and 4.08, and coefficients 4πk/λ of under 0.01, 0.43 and 8.7 per μm. Where the polarisations differ much, a real film or powder can be far from their mean, depending on its grains' size and orientation.", "Sunlight (AM1.5G) offers 44.2 mA/cm² above the band gap of 1.10 eV, of which a film 500 nm thick on a mirror, with no reflection at its front, absorbs 13.6. With only the radiative loss of a perfect absorber with that gap, a film's efficiency would be 9.7%. That counts only direct absorption. With so indirect a gap a real film also absorbs with a phonon's help, as silicon does, and could be far more efficient.", "The remaining notes are on the crystal's structure and ground state.", "The crystal lies 47 meV per atom above another structure of this formula, in space group P2_1/c.", "In r²SCAN+rVV10, a gap as narrow as this crystal's is often half the real one, or less."]}, "run_times": {"this_property": ["HSE06 single point with band energies (8 atoms, 189 k-points, bands at 2 k-points): 29 s on 16 vCPUs (AMD EPYC).", "r²SCAN+rVV10 single point with independent-particle optics, 2 runs (8 atoms, 336 k-points): 14 s (1 k-point for the optics, 21 empty bands) and 1.9 min (33 empty bands) on 4 vCPUs (AMD EPYC).", "Together these used 16 vCPU-minutes."]}}